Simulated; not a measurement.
{"subject": "Diffusion of Si along the coincidence interface of W(110) with Al-terminated α-Al2O3(0001)", "series": ["Solutes and the host's own atoms diffusing along the coincidence interface of W(110) with Al-terminated α-Al2O3(0001), in which the moving element changes", "Diffusion of Si along interfaces of W (bcc), in which the liner or cap changes"], "method": "Plane-wave PAW r²SCAN, at a cutoff of 540 eV, with no spin–orbit coupling, zero-point energy, tunnelling or entropy. The periodic cell has 149 sites and one defect, 8.2 Å from its images. Its size is fixed, as are the atoms at its second interface, 13.8 Å away through the W and 10.3 Å on the other side. The perfect crystal's cell has 128 sites, and meshes that are about as dense. A learned potential proposed the defect's forms and the hops between them, some of several atoms at once, from 4.5 Å into the W, where heights are negative, to 1.0 Å beyond the interface. The guest wasn't tried on the sites of the Al2O3 or inside that, where it may lie lower. An optimiser of ours then relaxed on r²SCAN's forces the forms that might be lowest, and the forms and saddles of the lowest routes, aiming at 0.03 eV/Å, on 5 k-points and with a Gaussian smearing of 0.25 eV. Those runs had no spin. It passed by those of the host's hops that the potential, corrected by the case's DFT results, put about 0.3 eV or more under their route's top. For some lesser hop it found only a path that stays under the route's top, and no saddle. Hops in which atoms pass from site to site in a ring round the cell were left out. Each relaxed hop was traced from end to end, in steps that move no atom by more than about 1 Å, so a short one may have no points but its ends and its top. No frequencies were calculated. Each energy is a single point on 31 k-points, with a search for lower electronic states, extrapolated from a smearing of 0.15 eV. There the program solves a few k-points and interpolates to the rest, and the search's trials take a coarser mesh. The other methods are such single points on r²SCAN's deciding structures, on 31 k-points, scaled to their own volume of W: PBEsol (510 eV, lengths × 0.9952) and RPBE (510 eV, lengths × 1.0091). Lengths, charges and moments are r²SCAN's. A route is a chain of hops that carries Si on without end, at least partly along the named direction, and its migration barrier is its highest point over that defect's lowest form. A guest and its vacancy or extra atom travel together, within about half the cell's width, so routes on which they part are left out. Each activation energy counts from the lowest state in its own cell, so where the interface binds the mover it can have a higher one than the crystal and still carry more. An activation energy adds the cost of forming that defect from the lowest state of Si in the same cell, with the host's atoms taken from or given to the perfect crystal.", "known_errors": "In random cases without a gap, a second search, twice as hard and on another potential, changed the easiest direction's value by 0.03 eV on average (2% of the mean value), and by over 0.1 eV in 4 of 32, and the other direction's by 0.02 eV on average (1% of the mean value), and by over 0.1 eV in 3 of 32. In tests, mostly of metals' grain boundaries, a new search in a cell of about twice the area changed the easiest direction's value by 0.15 eV on average (8% of the mean value), and by over 0.1 eV in 7 of 12, and the other direction's by 0.13 eV on average (6% of the mean value), and by over 0.1 eV in 3 of 11. One ordered boundary or interface at 0 K isn't a real one, which is more disordered and has many routes.", "lab_check": "This sort missed its lab check, of activation energies along wires' interfaces. Differences between liners or caps were off by 0.39 eV, or 128% of their measured size. Real liners and caps are often amorphous, and ours are crystals.", "clean_interface": {"method": "r²SCAN", "surface_cells_of_wire_and_partner": [11, 4], "angle_between_their_shortest_lattice_vectors_deg": 7.1, "wire_strain_percent": 0, "partner_principal_strains_percent": [3.0, -3.4], "wire_thickness_A": 13.8, "partner_thickness_A": 10.3, "wire_atoms_in_a_full_layer": 11, "wire_atoms_added_at_the_interface": 3, "wires_outer_layers": [{"atoms": 3, "spacing_from_the_partners_first_layer_A": 0.63}, {"atoms": 11, "spacing_from_the_partners_first_layer_A": 2.63}], "pairs_across_the_interface": {"W-Al": {"shortest_A": 2.78, "within_3.4_A": {"pairs_per_nm2": 29.4, "mean_A": 3.06}}, "W-O": {"shortest_A": 2.07, "within_2.74_A": {"pairs_per_nm2": 11.5, "mean_A": 2.17}}}, "work_of_separation_J_m2": 2.32, "parted_face": "The faces keep the interface's own arrangement or number of atoms, so they aren't both perfect.", "work_of_adhesion_against_a_perfect_face_J_m2": 1.47, "work_of_parting_one_layer_within_the_wire_J_m2": 6.87, "found_by": "learned potentials' searches over translations and the number of the wire's atoms, with the lowest forms relaxed in r²SCAN. The orientation and termination were chosen, and the interface was kept sharp.", "works_between_the_materials": "They're of this form in a slab with the oxide's far face bare, since a second interface raises them."}, "doubts": ["Some of these results are doubtful; see the notes after them."], "in_the_perfect_crystal": [{"defect": "Si on a site", "searched": {"PET-MAD": {"starts": 5, "forms": 1}, "r²SCAN": {"forms": 1}}, "forms": [{"form": "A", "Si": {"neighbours_A": {"W": [2.75, 2.75, 2.75, 2.75, 2.75, 2.75, 2.75, 2.75, 3.14, 3.14, 3.14, 3.14, 3.14, 3.14]}, "next_atom_beyond_those_A": 4.48, "Voronoi_volume_A3": 15.9, "from_the_nearest_W_site_A": 0.0, "Bader_charge_e": -0.4}, "over_the_lowest_form_eV": {"r²SCAN": 0.0}}], "lowest_form_over_the_lowest_state_of_Si_here_eV": {"r²SCAN": 0.0, "PBEsol": 0.0, "RPBE": 0.0}}, {"defect": "Si in place of W, with one W vacancy", "searched": {"PET-MAD": {"starts": 25, "forms": 5, "paths": 8}, "r²SCAN": {"forms": 2, "paths": 2}}, "forms": [{"form": "A", "Si": {"neighbours_A": {"W": [2.69, 2.69, 2.7, 2.8, 2.8, 2.8, 2.91, 3.01, 3.01, 3.01, 3.26, 3.26, 3.26]}, "next_atom_beyond_those_A": 4.3, "Voronoi_volume_A3": 17.7, "from_the_nearest_W_site_A": 0.19, "Bader_charge_e": -0.39}, "emptiest_W_site_before_it_was_emptied": {"neighbours_A": {"W": [2.74, 2.74, 2.74, 2.74, 2.74, 2.74, 2.74, 2.74, 3.17, 3.17, 3.17, 3.17, 3.17, 3.17]}, "next_atom_beyond_those_A": 4.48, "Voronoi_volume_A3": 15.9}, "nearest_atom_to_that_site_now_A": 2.56, "Si_to_that_A": 2.56, "over_the_lowest_form_eV": {"r²SCAN": 0.0}}, {"form": "B", "Si": {"neighbours_A": {"W": [2.72, 2.72, 2.72, 2.72, 2.77, 2.77, 2.77, 2.77, 3.13, 3.13, 3.13, 3.13, 3.18]}, "next_atom_beyond_those_A": 4.43, "Voronoi_volume_A3": 16.1, "from_the_nearest_W_site_A": 0.04, "Bader_charge_e": -0.48}, "emptiest_W_site_before_it_was_emptied": {"neighbours_A": {"W": [2.74, 2.74, 2.74, 2.74, 2.74, 2.74, 2.74, 2.74, 3.17, 3.17, 3.17, 3.17, 3.17, 3.17]}, "next_atom_beyond_those_A": 4.48, "Voronoi_volume_A3": 15.9}, "nearest_atom_to_that_site_now_A": 2.71, "Si_to_that_A": 3.13, "over_the_lowest_form_eV": {"r²SCAN": 0.31}}], "lowest_form_over_the_lowest_state_of_Si_here_eV": {"r²SCAN": 3.23, "PBEsol": 3.13, "RPBE": 2.9}, "main_hops": [{"hop": 1, "between_forms": ["A", "A"], "atoms_that_move_A": [["Si", 2.37]], "Si_at_the_top": {"neighbours_A": {"W": [2.62, 2.62, 2.62, 2.62, 2.62, 2.62]}, "next_atom_beyond_those_A": 3.43, "Voronoi_volume_A3": 19.1, "Bader_charge_e": -0.28}, "top_over_its_two_ends_eV": {"r²SCAN": [0.36, 0.36]}, "top_over_the_lowest_form_eV": {"r²SCAN": 0.36}}, {"hop": 2, "between_forms": ["A", "B"], "atoms_that_move_A": [["W", 2.68]], "W_at_the_top": {"neighbours_A": {"W": [2.64, 2.64, 2.7, 2.72, 2.72], "Si": [2.65]}, "next_atom_beyond_those_A": 3.22, "Voronoi_volume_A3": 19.4, "Bader_charge_e": 0.14}, "top_over_its_two_ends_eV": {"r²SCAN": [2.02, 1.71]}, "top_over_the_lowest_form_eV": {"r²SCAN": 2.02}}], "lowest_route_in_any_direction": {"hops_in_a_repeat": 5, "repeat_A": 2.74, "highest_hop": 2, "migration_barrier_eV": {"r²SCAN": 2.02, "PBEsol": 1.85, "RPBE": 1.79}}}, {"defect": "Si as an interstitial, or on a site beside an interstitial W atom", "not_calculated": "The learned potential put this defect's forms, and any routes that it found, over 1 eV above another's."}], "at_the_interface": [{"defect": "Si on a site", "searched": {"PET-MAD": {"starts": 41, "forms": 25}, "r²SCAN": {"forms": 1}}, "forms": [{"form": "A", "Si": {"height_A": 0.74, "neighbours_A": {"O": [1.79, 1.79, 1.84]}, "next_atom_beyond_those_A": 2.59, "Voronoi_volume_A3": 11.8, "from_the_nearest_W_site_A": 0.35}, "over_the_lowest_form_eV": {"r²SCAN": 0.0}}], "lowest_form_over_the_lowest_state_of_Si_here_eV": {"r²SCAN": 0.0, "PBEsol": 0.0, "RPBE": 0.0}}, {"defect": "Si in place of W, with one W vacancy", "searched": {"PET-MAD": {"starts": 292, "forms": 303, "paths": 389}, "r²SCAN": {"forms": 20, "paths": 12, "further_tops_looked_at": 22}}, "forms": [{"form": "A", "Si": {"height_A": 0.95, "neighbours_A": {"O": [1.66, 1.71, 1.82]}, "next_atom_beyond_those_A": 2.55, "Voronoi_volume_A3": 11.3, "from_the_nearest_W_site_A": 0.53}, "emptiest_W_site_before_it_was_emptied": {"height_A": 0.47, "neighbours_A": {"O": [2.07, 2.14]}, "next_atom_beyond_those_A": 2.39, "Voronoi_volume_A3": 13.5}, "nearest_atom_to_that_site_now_A": 1.92, "Si_to_that_A": 2.57, "over_the_lowest_form_eV": {"r²SCAN": 0.0}}, {"form": "B", "Si": {"height_A": 0.9, "neighbours_A": {"O": [1.67, 1.75, 1.78]}, "next_atom_beyond_those_A": 2.55, "Voronoi_volume_A3": 11.5, "from_the_nearest_W_site_A": 0.61}, "emptiest_W_site_before_it_was_emptied": {"height_A": 0.52, "neighbours_A": {"O": [2.14, 2.15, 2.18]}, "next_atom_beyond_those_A": 2.52, "Voronoi_volume_A3": 13.5}, "nearest_atom_to_that_site_now_A": 2.13, "Si_to_that_A": 2.82, "over_the_lowest_form_eV": {"r²SCAN": 0.06}}, {"form": "C", "Si": {"height_A": -1.61, "neighbours_A": {"W": [2.65, 2.68, 2.69, 2.72, 2.73, 2.75]}, "next_atom_beyond_those_A": 3.04, "Voronoi_volume_A3": 17.9, "from_the_nearest_W_site_A": 0.1}, "emptiest_W_site_before_it_was_emptied": {"height_A": 0.42, "neighbours_A": {"O": [2.12, 2.15, 2.18]}, "next_atom_beyond_those_A": 2.54, "Voronoi_volume_A3": 14.0}, "nearest_atom_to_that_site_now_A": 2.09, "Si_to_that_A": 3.44, "over_the_lowest_form_eV": {"r²SCAN": 0.7}}, {"form": "D", "Si": {"height_A": 0.74, "neighbours_A": {"O": [1.78, 1.79, 1.84]}, "next_atom_beyond_those_A": 2.66, "Voronoi_volume_A3": 12.1, "from_the_nearest_W_site_A": 0.36}, "emptiest_W_site_before_it_was_emptied": {"height_A": -1.52, "neighbours_A": {"W": [2.69, 2.7, 2.73, 2.74, 2.75, 2.75, 3.16, 3.16, 3.19, 3.25, 3.35], "Al": [2.97, 3.34], "O": [3.45]}, "next_atom_beyond_those_A": 3.95, "Voronoi_volume_A3": 17.9}, "nearest_atom_to_that_site_now_A": 2.68, "Si_to_that_A": 3.64, "over_the_lowest_form_eV": {"r²SCAN": 1.48}}, {"form": "E", "Si": {"height_A": -1.69, "neighbours_A": {"W": [2.59, 2.61, 2.67, 2.69, 2.69, 2.79, 2.98, 3.02, 3.1, 3.27]}, "next_atom_beyond_those_A": 3.61, "Voronoi_volume_A3": 19.4, "from_the_nearest_W_site_A": 0.15}, "emptiest_W_site_before_it_was_emptied": {"height_A": -1.56, "neighbours_A": {"W": [2.68, 2.71, 2.72, 2.73, 2.75, 2.77]}, "next_atom_beyond_those_A": 3.1, "Voronoi_volume_A3": 18.6}, "nearest_atom_to_that_site_now_A": 2.62, "Si_to_that_A": 2.74, "over_the_lowest_form_eV": {"r²SCAN": 1.69}}, {"form": "F", "Si": {"height_A": -1.67, "neighbours_A": {"W": [2.63, 2.63, 2.65, 2.68, 2.7, 2.76, 2.8, 2.97, 3.06]}, "next_atom_beyond_those_A": 3.32, "Voronoi_volume_A3": 17.8, "from_the_nearest_W_site_A": 0.18}, "emptiest_W_site_before_it_was_emptied": {"height_A": -1.53, "neighbours_A": {"W": [2.61, 2.72, 2.72, 2.73, 2.76, 2.77, 2.82, 3.1, 3.15, 3.17, 3.2], "Al": [2.94]}, "next_atom_beyond_those_A": 3.57, "Voronoi_volume_A3": 17.0}, "nearest_atom_to_that_site_now_A": 2.5, "Si_to_that_A": 3.2, "over_the_lowest_form_eV": {"r²SCAN": 2.88}}], "lowest_form_over_the_lowest_state_of_Si_here_eV": {"r²SCAN": 0.99, "PBEsol": 1.22, "RPBE": 0.74}, "main_hops": [{"hop": 1, "between_forms": ["C", "D"], "atoms_that_move_A": [["Si", 3.73]], "Si_at_the_top": {"height_A": -0.09, "neighbours_A": {"O": [1.8]}, "next_atom_beyond_those_A": 2.41, "Voronoi_volume_A3": 17.3}, "top_over_its_two_ends_eV": {"r²SCAN": [2.53, 1.75]}, "top_over_the_lowest_form_eV": {"r²SCAN": 3.23}}, {"hop": 2, "between_forms": ["F", "E"], "atoms_that_move_A": [["W", 2.56]], "W_at_the_top": {"height_A": -1.46, "neighbours_A": {"Si": [2.59], "W": [2.67, 2.68, 2.74]}, "next_atom_beyond_those_A": 3.09, "Voronoi_volume_A3": 22.4}, "top_over_its_two_ends_eV": {"r²SCAN": [0.77, 1.96]}, "top_over_the_lowest_form_eV": {"r²SCAN": 3.65}}], "lowest_route_along_[-111]": {"hops_in_a_repeat": 16, "repeat_A": {"[-111]": 5.49, "[1-12]": 7.76}, "highest_hop": 2, "migration_barrier_eV": {"r²SCAN": 3.65, "PBEsol": 3.47, "RPBE": 3.61}}, "lowest_route_along_[1-12]": {"hops_in_a_repeat": 16, "repeat_A": {"[-111]": 5.49, "[1-12]": 7.76}, "highest_hop": 2, "migration_barrier_eV": {"r²SCAN": 3.65, "PBEsol": 3.47, "RPBE": 3.61}}}, {"defect": "Si as an interstitial, or on a site beside an interstitial W atom", "searched": {"PET-MAD": {"starts": 320, "forms": 106, "paths": 474}, "r²SCAN": {"forms": 21, "paths": 21, "further_tops_looked_at": 37}}, "forms": [{"form": "A", "Si": {"height_A": 0.2, "neighbours_A": {"O": [1.71]}, "next_atom_beyond_those_A": 2.38, "Voronoi_volume_A3": 13.1, "from_the_nearest_W_site_A": 2.16}, "over_the_lowest_form_eV": {"r²SCAN": 0.0}}, {"form": "B", "Si": {"height_A": 0.2, "neighbours_A": {"O": [1.73]}, "next_atom_beyond_those_A": 2.37, "Voronoi_volume_A3": 13.2, "from_the_nearest_W_site_A": 2.16}, "over_the_lowest_form_eV": {"r²SCAN": 0.06}}, {"form": "C", "Si": {"height_A": 0.18, "neighbours_A": {"O": [1.7]}, "next_atom_beyond_those_A": 2.38, "Voronoi_volume_A3": 13.1, "from_the_nearest_W_site_A": 2.27}, "over_the_lowest_form_eV": {"r²SCAN": 0.08}}, {"form": "D", "Si": {"height_A": 0.31, "neighbours_A": {"O": [1.85, 1.85]}, "next_atom_beyond_those_A": 2.41, "Voronoi_volume_A3": 11.9, "from_the_nearest_W_site_A": 2.25}, "over_the_lowest_form_eV": {"r²SCAN": 0.74}}], "lowest_form_over_the_lowest_state_of_Si_here_eV": {"r²SCAN": 0.33, "PBEsol": 0.49, "RPBE": 0.56}, "main_hops": [{"hop": 1, "between_forms": ["one that isn't listed", "C"], "atoms_that_move_A": [["Si", 4.21]], "Si_at_the_top": {"height_A": 0.46, "neighbours_A": {"O": [1.74, 2.04]}, "next_atom_beyond_those_A": 2.47, "Voronoi_volume_A3": 13.7}, "top_over_the_lowest_form_eV": {"r²SCAN": 1.71}}, {"hop": 2, "between_forms": ["D", "C"], "atoms_that_move_A": [["Si", 3.48]], "Si_at_the_top": {"height_A": 0.4, "neighbours_A": {"O": [1.73]}, "next_atom_beyond_those_A": 2.2, "Voronoi_volume_A3": 13.2}, "top_over_its_two_ends_eV": {"r²SCAN": [1.01, 1.66]}, "top_over_the_lowest_form_eV": {"r²SCAN": 1.75}}], "lowest_route_along_[-111]": {"hops_in_a_repeat": 5, "repeat_A": {"[-111]": 6.4, "[1-12]": 5.18}, "highest_hop": 2, "migration_barrier_eV": {"r²SCAN": 1.75, "PBEsol": 1.78, "RPBE": 1.65}}, "lowest_route_along_[1-12]": {"hops_in_a_repeat": 5, "repeat_A": {"[-111]": 6.4, "[1-12]": 5.18}, "highest_hop": 2, "migration_barrier_eV": {"r²SCAN": 1.75, "PBEsol": 1.78, "RPBE": 1.65}}}], "result": {"in the perfect crystal": {"carried_in_r²SCAN_by": "Si in place of W, with one W vacancy", "activation_energy_eV": {"r²SCAN": 5.25, "PBEsol": 4.98, "RPBE": 4.69}}, "along [-111]": {"carried_in_r²SCAN_by": "Si as an interstitial, or on a site beside an interstitial W atom", "activation_energy_eV": {"r²SCAN": 2.08, "PBEsol": 2.26, "RPBE": 2.22}}, "along [1-12]": {"carried_in_r²SCAN_by": "Si as an interstitial, or on a site beside an interstitial W atom", "activation_energy_eV": {"r²SCAN": 2.08, "PBEsol": 2.26, "RPBE": 2.22}}, "easiest_direction_less_the_perfect_crystal_eV": {"r²SCAN": -3.17, "PBEsol": -2.72, "RPBE": -2.47}, "with_the_segregation_energy_counted": {"about": "That difference plus the segregation energy is the change in the activation energy of the flux of Si, while it's dilute and in equilibrium with the perfect crystal. A strongly bound one soon fills its sites, and then gains less.", "easiest_direction_less_the_perfect_crystal_eV": {"r²SCAN": -4.7, "PBEsol": -4.34, "RPBE": -4.07}, "agreement": "The methods agree on the sign. In r²SCAN, PBEsol and RPBE that flux has a lower activation energy along the interface. They span 0.63 eV, or 13% of the largest."}, "log10_rates": {"about": "The common logarithm of (kT/h) exp(−E/kT), per second, with that activation energy as E. The prefactor is assumed, and entropies and correlation are left out, so it may be off by a few powers of ten.", "at_100_C": {"easiest direction": {"r²SCAN": -15.2, "PBEsol": -17.6, "RPBE": -17.1, "spread": 2.4}, "perfect crystal": {"r²SCAN": -58.0, "PBEsol": -54.4, "RPBE": -50.5, "spread": 7.5}}, "at_400_C": {"easiest direction": {"r²SCAN": -2.4, "PBEsol": -3.8, "RPBE": -3.5, "spread": 1.4}, "perfect crystal": {"r²SCAN": -26.2, "PBEsol": -24.1, "RPBE": -22.0, "spread": 4.2}}}}, "structures": {"of": "Si as an interstitial, or on a site beside an interstitial W atom, at the interface, relaxed in r²SCAN", "cell_A": [[6.4035, 5.1748, 0.0], [-5.4887, 7.7622, 0.0], [0.2051, -0.9041, 24.1011]], "interface_at_z_A": 12.05, "symbols": "O O O O O O O O O O O O Al Al Al Al W W W W W W W W W W W Al Al Al Al O O O O O O O O O O O O Al Al Al Al Al Al Al Al O O O O O O O O O O O O Al Al Al Al Al Al Al Al O O O O O O O O O O O O Al Al Al Al Al Al Al Al W W W W W W W W W W W W W W W W W W W W W W W W W W W W W W W W W W W W W W W W W W W W W W W W W W W W W W W W W W Si", "lowest_form_A": [[-1.98, 5.51, 20.47], [2.52, 9.03, 21.2], [-1.73, 2.6, 20.45], [0.56, 1.5, 20.58], [4.94, 4.8, 20.53], [-4.39, 6.59, 20.62], [2.45, 6.02, 20.38], [0.39, 4.18, 20.51], [2.88, 3.25, 20.48], [-0.2, 9.91, 20.44], [-2.32, 8.16, 20.54], [0.26, 7.18, 20.45], [1.27, 10.32, 21.21], [4.05, 6.23, 21.03], [-0.36, 5.66, 21.06], [2.21, 1.76, 21.07], [-2.49, 9.01, 23.59], [2.12, 3.85, 23.47], [1.19, 6.46, 23.5], [0.18, 9.04, 23.55], [4.83, 3.93, 23.43], [3.91, 6.48, 23.66], [2.97, 8.97, 23.18], [-4.3, 6.5, 23.49], [0.26, 1.32, 23.41], [-0.69, 3.87, 23.48], [-1.59, 6.43, 23.54], [-2.16, 7.5, 12.71], [1.77, 4.44, 13.06], [-2.77, 3.85, 13.26], [0.24, -0.1, 13.2], [-3.6, 7.95, 13.88], [-1.64, 9.91, 14.06], [1.25, 2.96, 14.02], [-1.08, 3.88, 14.04], [1.04, 5.82, 13.98], [-1.46, 6.69, 14.07], [0.76, 8.64, 14.13], [-3.51, 5.21, 14.08], [0.43, 11.36, 14.04], [3.55, 4.78, 13.83], [-0.69, 1.28, 14.07], [3.01, 7.49, 14.04], [2.33, 1.71, 14.91], [-0.49, 5.48, 14.93], [1.44, 10.12, 15.05], [4.07, 6.25, 14.92], [-0.17, 2.76, 15.39], [-2.88, 6.62, 15.29], [4.43, 3.41, 15.33], [1.65, 7.35, 15.38], [0.35, 4.34, 16.16], [-1.76, 2.4, 16.21], [0.87, 1.47, 16.19], [-2.37, 8.26, 16.15], [-4.45, 6.34, 16.21], [-1.91, 5.33, 16.24], [4.93, 5.01, 16.13], [2.82, 3.1, 16.15], [-0.04, 9.93, 16.25], [2.2, 8.91, 16.26], [0.08, 6.94, 16.19], [2.66, 6.0, 16.17], [-2.61, 3.79, 17.13], [0.14, -0.06, 17.07], [1.95, 4.45, 17.02], [-0.78, 8.35, 17.03], [2.22, 1.68, 17.56], [-0.59, 5.57, 17.56], [1.3, 10.1, 17.64], [4.04, 6.2, 17.56], [-0.75, 1.14, 18.37], [1.33, 3.07, 18.35], [-1.24, 4.03, 18.37], [-3.54, 5.02, 18.54], [-1.4, 7.01, 18.35], [-3.96, 7.92, 18.4], [-1.64, 9.58, 18.35], [0.45, 11.53, 18.38], [3.34, 4.65, 18.31], [1.05, 5.62, 18.3], [3.14, 7.62, 18.37], [0.64, 8.53, 18.35], [-0.23, 2.76, 19.39], [-2.91, 6.72, 19.45], [4.37, 3.4, 19.38], [1.58, 7.13, 19.18], [-2.61, 3.97, 19.78], [0.08, -0.0, 19.68], [1.92, 4.47, 19.61], [-0.79, 8.41, 19.64], [-3.65, 8.64, 1.58], [0.93, 3.46, 1.54], [0.03, 6.05, 1.55], [-0.88, 8.63, 1.59], [3.69, 3.48, 1.58], [2.76, 6.03, 1.59], [1.84, 8.64, 1.58], [0.96, 11.22, 1.53], [5.52, 6.05, 1.56], [-1.81, 3.5, 1.58], [-2.73, 6.05, 1.55], [-0.0, 9.92, 3.82], [4.58, 4.75, 3.8], [3.66, 7.33, 3.81], [2.74, 9.92, 3.81], [-4.58, 7.33, 3.81], [-0.01, 2.16, 3.8], [-0.91, 4.75, 3.81], [-1.83, 7.33, 3.81], [2.74, 2.16, 3.81], [1.83, 4.75, 3.81], [0.92, 7.34, 3.82], [-0.94, 8.62, 6.04], [3.64, 3.44, 6.05], [2.72, 6.03, 6.05], [1.81, 8.62, 6.04], [0.89, 11.21, 6.05], [5.46, 6.02, 6.04], [-1.86, 3.45, 6.05], [-2.78, 6.03, 6.05], [-3.69, 8.61, 6.04], [0.89, 3.44, 6.04], [-0.03, 6.03, 6.04], [-1.88, 7.29, 8.28], [2.69, 2.11, 8.25], [1.79, 4.74, 8.25], [0.86, 7.31, 8.29], [-0.03, 9.9, 8.29], [4.53, 4.72, 8.28], [3.62, 7.3, 8.29], [2.69, 9.92, 8.29], [-4.64, 7.34, 8.31], [-0.06, 2.15, 8.25], [-0.96, 4.72, 8.26], [-2.87, 6.0, 10.48], [-3.77, 8.58, 10.52], [0.89, 3.43, 10.43], [-0.09, 5.98, 10.53], [-1.02, 8.54, 10.52], [3.56, 3.35, 10.41], [2.64, 6.0, 10.54], [1.8, 8.62, 10.53], [0.79, 11.16, 10.59], [5.44, 6.06, 10.59], [-1.89, 3.48, 10.52], [0.94, 7.36, 12.51], [-0.24, 9.72, 12.63], [-0.33, 2.65, 12.48], [4.21, 4.7, 12.25]], "top_of_the_easiest_route_A": [[-1.98, 5.51, 20.47], [2.52, 9.03, 21.2], [-1.73, 2.6, 20.45], [0.56, 1.5, 20.58], [4.94, 4.8, 20.53], [-4.39, 6.59, 20.62], [2.45, 6.02, 20.38], [0.39, 4.18, 20.51], [2.88, 3.25, 20.48], [-0.2, 9.91, 20.44], [-2.32, 8.16, 20.54], [0.26, 7.18, 20.45], [1.27, 10.32, 21.21], [4.05, 6.23, 21.03], [-0.36, 5.66, 21.06], [2.21, 1.76, 21.07], [-2.49, 9.01, 23.59], [2.12, 3.85, 23.47], [1.19, 6.46, 23.5], [0.18, 9.04, 23.55], [4.83, 3.93, 23.43], [3.91, 6.48, 23.66], [2.97, 8.97, 23.18], [-4.3, 6.5, 23.49], [0.26, 1.32, 23.41], [-0.69, 3.87, 23.48], [-1.59, 6.43, 23.54], [-2.27, 8.14, 12.8], [1.95, 4.31, 13.22], [-2.74, 3.5, 13.34], [0.11, -0.26, 13.13], [-3.72, 7.79, 13.96], [-1.76, 9.55, 13.89], [1.24, 2.82, 14.09], [-1.07, 3.74, 14.11], [0.99, 5.72, 13.9], [-1.51, 6.51, 13.83], [0.78, 8.52, 14.17], [-3.46, 5.03, 14.02], [0.4, 11.21, 14.06], [3.49, 4.5, 14.07], [-0.75, 1.14, 14.01], [2.98, 7.25, 14.06], [2.26, 1.58, 14.99], [-0.45, 5.36, 14.94], [1.41, 10.0, 15.05], [4.05, 6.01, 14.9], [-0.2, 2.65, 15.41], [-2.93, 6.53, 15.29], [4.37, 3.36, 15.27], [1.64, 7.24, 15.38], [0.35, 4.25, 16.17], [-1.79, 2.3, 16.22], [0.84, 1.37, 16.23], [-2.37, 8.12, 16.1], [-4.47, 6.23, 16.21], [-1.92, 5.27, 16.19], [4.93, 4.92, 16.16], [2.81, 2.95, 16.18], [-0.09, 9.85, 16.22], [2.2, 8.82, 16.24], [0.04, 6.84, 16.14], [2.63, 5.92, 16.21], [-2.62, 3.71, 17.13], [0.11, -0.14, 17.09], [1.95, 4.37, 17.04], [-0.8, 8.29, 17.02], [2.2, 1.64, 17.6], [-0.6, 5.52, 17.55], [1.28, 10.06, 17.63], [4.03, 6.15, 17.55], [-0.76, 1.1, 18.38], [1.32, 3.03, 18.36], [-1.25, 4.0, 18.36], [-3.56, 4.98, 18.53], [-1.4, 6.97, 18.34], [-3.97, 7.88, 18.4], [-1.65, 9.52, 18.35], [0.44, 11.48, 18.38], [3.34, 4.6, 18.32], [1.04, 5.59, 18.3], [3.13, 7.57, 18.36], [0.62, 8.48, 18.33], [-0.24, 2.74, 19.4], [-2.91, 6.7, 19.46], [4.37, 3.39, 19.38], [1.58, 7.1, 19.17], [-2.62, 3.97, 19.79], [0.07, -0.01, 19.69], [1.91, 4.46, 19.62], [-0.79, 8.41, 19.65], [-3.64, 8.68, 1.59], [0.95, 3.5, 1.54], [0.04, 6.09, 1.55], [-0.87, 8.67, 1.59], [3.7, 3.52, 1.58], [2.77, 6.07, 1.6], [1.86, 8.69, 1.58], [0.97, 11.26, 1.53], [5.53, 6.09, 1.56], [-1.8, 3.55, 1.58], [-2.71, 6.1, 1.56], [0.02, 10.0, 3.81], [4.6, 4.83, 3.8], [3.68, 7.41, 3.81], [2.76, 10.0, 3.8], [-4.56, 7.41, 3.81], [0.02, 2.24, 3.8], [-0.89, 4.83, 3.8], [-1.81, 7.41, 3.8], [2.76, 2.24, 3.8], [1.85, 4.82, 3.81], [0.94, 7.41, 3.81], [-0.9, 8.74, 6.03], [3.67, 3.56, 6.05], [2.75, 6.15, 6.05], [1.84, 8.74, 6.04], [0.92, 11.33, 6.04], [5.49, 6.15, 6.04], [-1.82, 3.56, 6.05], [-2.74, 6.14, 6.03], [-3.66, 8.74, 6.04], [0.92, 3.56, 6.04], [0.01, 6.14, 6.04], [-1.84, 7.47, 8.21], [2.74, 2.3, 8.28], [1.82, 4.89, 8.27], [0.91, 7.46, 8.26], [0.01, 10.04, 8.27], [4.57, 4.86, 8.29], [3.66, 7.45, 8.31], [2.74, 10.04, 8.26], [-4.6, 7.48, 8.25], [-0.04, 2.3, 8.29], [-0.93, 4.86, 8.27], [-2.85, 6.33, 10.4], [-3.74, 8.82, 10.5], [0.98, 3.64, 10.52], [-0.04, 6.19, 10.43], [-0.98, 8.73, 10.45], [3.68, 3.61, 10.5], [2.74, 6.19, 10.49], [1.86, 8.77, 10.52], [0.86, 11.3, 10.54], [5.48, 6.19, 10.52], [-1.84, 3.68, 10.71], [0.97, 7.39, 12.46], [-0.03, 9.76, 12.54], [-0.16, 2.51, 12.46], [-2.04, 5.61, 12.45]]}, "notes_on_the_results": {"doubts": ["For Si as an interstitial, or on a site beside an interstitial W atom, at the interface: the host can rebuild around it into a structure that is 0.49 eV lower in r²SCAN, at the relaxations' settings. That was set aside, so its forms here are only metastable, and a route through rebuilt ones might have a lower top."]}, "run_times": ["search for forms and paths on the learned potential PET-MAD, 40 runs (127 to 150 atoms): 1 to 2,513 s each on 8 vCPUs (AMD EPYC, AMD EPYC 9755, Intel Xeon).", "search for forms and paths on the learned potential PET-MAD, 3 runs (148 to 150 atoms): 49 to 10,380 s each on 16 vCPUs (AMD EPYC 9755, Intel Xeon 6975P-C).", "force constants on the learned potential PET-MAD, from which DFT's optimiser starts, 24 runs (148 to 150 atoms): 55 to 496 s each on 8 vCPUs (AMD EPYC 9755).", "r²SCAN relaxations of forms, paths and saddles in the DFT code, 38 runs (148 to 150 atoms): 12 to 381 s each on one H100.", "r²SCAN single point, with a search for lower electronic states, in the DFT code, 20 runs (127 to 150 atoms): 35 to 52 s each on one H100.", "PBEsol stresses of the perfect crystal, for its lattice, in the DFT code (1 atoms): 4 s on 16 vCPUs (AMD EPYC).", "PBEsol single point, with a search for lower electronic states, in the DFT code, 11 runs (127 to 150 atoms): 15 to 30 s each on one H100.", "RPBE stresses of the perfect crystal, for its lattice, in the DFT code (1 atoms): 5 s on 16 vCPUs (AMD EPYC).", "RPBE single point, with a search for lower electronic states, in the DFT code, 11 runs (127 to 150 atoms): 15 to 29 s each on one H100.", "r²SCAN single point, with a search for lower electronic states, in the DFT code, 2 runs (128 to 149 atoms): 533 to 3,854 s each on 16 vCPUs (AMD EPYC, Intel Xeon).", "r²SCAN relaxations of forms, paths and saddles in the DFT code, 5 runs (127 to 128 atoms): 459 to 1,533 s each on 8 vCPUs (AMD EPYC 9755).", "PBEsol single point, with a search for lower electronic states, in the DFT code (128 atoms): 125 s on 16 vCPUs (AMD EPYC).", "RPBE single point, with a search for lower electronic states, in the DFT code (128 atoms): 130 s on 16 vCPUs (AMD EPYC)."]}